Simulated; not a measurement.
{"formula": "Ba5V3O12F", "space_group": "P6_3/m", "property": "surface energy and band edges", "of": {"face": "(1 0 -1 1)", "termination": "half a plane of O, with Ba at 0.40 Å, half a plane of O at 0.91 Å and O at 1.02 Å beneath it as cut"}, "method": {"name": "r²SCAN on a slab, with HSE06 for the band edges that are marked so", "program": "dft", "known_error": "In our tests on ten faces, ionisation energies were on average 0.4 eV off in HSE06 and 0.8 in r²SCAN, and up to 1.1 and 1.7 too low (MgO), and seven faces' affinities 0.3 and 0.4 eV off on average, and up to 0.9 and 1.2; the surface energy is untested."}, "notes": ["The band edges are the crystal's own, and leave out the face's states in the gap.", "The cut isn't flat, but goes round some atoms.", "The cut breaks 12.8 Ba–O (2.72 to 2.91 Å) and 1.6 Ba–F (2.59 Å) bonds per nm², for the two new faces together.", "The slab is bare and stoichiometric. A learned potential (PET-OMat) chose its cut and starting positions, from which r²SCAN relaxed it, with its middle held. A reconstruction may have been missed.", "The remaining notes are on the crystal's structure and ground state.", "In our tests on thirteen oxides of pentavalent V, the gap in r²SCAN was from 13% narrower than the measured one to 30% wider, and more often wider."], "caution": "Some of these results are doubtful; see the notes after them.", "structure": {"cell": {"a": 10.448, "c": 7.871}, "sites": [["Ba", "4f", "1/3", "2/3", 0.0006], ["Ba", "6h", 0.0151, 0.2552, 0.25], ["V", "6h", 0.4015, 0.3677, 0.25], ["O", "6h", 0.1549, 0.6739, 0.25], ["O", "6h", 0.5339, 0.1249, 0.25], ["O", "12i", 0.0918, 0.3466, 0.5765], ["F", "2a", 0, 0, 0.25]], "relaxed_in": "r²SCAN", "starting_structure": "a calculated one from the Materials Cloud three-dimensional crystals database, as copied in the data set Massive Atomic Diversity", "slab": {"atoms": 126, "thickness_A": 17.8, "surface_cell": {"a": 10.45, "b": 13.08, "gamma": 66.5}}}, "values": {"surface_energy_J_per_m2": 0.58, "ionisation_energy_eV": 5.95, "electron_affinity_eV": 1.49, "ionisation_energy_hse06_eV": 6.67, "electron_affinity_hse06_eV": 0.98, "gap_at_face_eV": 4.17, "filled_surface_states_above_valence_top_eV": 0.28, "tensile_surface_stress_averaged_over_directions_N_per_m": 0.2, "outer_atoms_move_out_from_slab_middle_A": {"O": -0.1}}, "ground_state": {"method": "r²SCAN", "program": "dft", "energy_above_hull_meV_per_atom": 0, "magnetic_order": "none"}, "notes_on_the_results": {"notes": ["Relaxing forms new Ba–F bonds of 2.69 Å in place of severed ones.", "It moves F atoms by up to 1.5 Å, so the values are of a face that has rearranged, and may no longer end as it was cut."]}, "run_times": {"this_property": ["The learned potential PET-OMat, first guess at the structure, which DFT may not use (42 atoms): 14 s on 4 vCPUs (AMD EPYC).", "The learned potential PET-OMat, screening and relaxations of candidate slabs, 4 runs: from 2.8 min (at most 128 atoms, 1 face) to 17 min (at most 128 atoms, 9 faces) on 16 vCPUs (AMD EPYC), summing to 39 min.", "r²SCAN relaxation in a fixed cell, 6 runs (cell with vacuum): from 35 s (84 atoms, 4 k-points, 7 steps) to 3.0 min (126 atoms, 6 k-points, 7 steps) on 16 vCPUs (AMD EPYC), summing to 8.7 min.", "r²SCAN single point, 10 runs (cell with vacuum): from 15 s (84 atoms, 4 k-points) to 99 s (126 atoms, 6 k-points) on 16 vCPUs (AMD EPYC), summing to 7.3 min.", "r²SCAN single point, 3 runs (42 atoms): from 20 s (16 k-points) to 36 s (20 k-points) on 4 vCPUs (AMD EPYC), summing to 83 s.", "r²SCAN single point with band energies, 3 runs (126 atoms, cell with vacuum): from 65 s (4 k-points, bands at 6 k-points) to 3.9 min (6 k-points, bands at 17 k-points) on 16 vCPUs (AMD EPYC), summing to 7.7 min.", "r²SCAN single point with band energies (42 atoms, 12 k-points, bands at 1 k-point): 15 s on 4 vCPUs (AMD EPYC).", "HSE06 single point with band energies (42 atoms, 12 k-points, bands at 2 k-points): 78 s on 16 vCPUs (Intel Xeon).", "HSE06 single point, 3 runs (84 atoms, cell with vacuum): from 94 s (2 k-points) to 3.0 min (4 k-points) on 16 vCPUs (AMD EPYC), summing to 6.2 min.", "Together these used 19 vCPU-hours.", "These runs were for 3 cuts of its faces together."]}}